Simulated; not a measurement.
{"material": "amorphous Y₀.₇Hf₀.₃O₁.₆₅ on monolayer MoSe₂", "family": "amorphous insulators on monolayer channels", "design": {"channel": "MoSe2", "host": "Y", "guest": "Hf", "share": 0.3, "nitrogen": 0}, "what": "one periodic stack of amorphous Y₀.₇Hf₀.₃O₁.₆₅ and monolayer MoSe₂, with two interfaces", "formula": "Hf13Mo12Y30H8O75Se24", "method": "A stack is periodic, with one perfect trigonal prismatic sheet of 12 formula units between the two faces of a film of the insulator. The film was melted and quenched alone by the learned potential PET-MAD, with every mass set to 25 u, and four hydrogens on each face, which extra anions balance (two H₂O in an oxide). Restraints kept it within 21 Å, the anions apart, and each hydrogen on an anion near its face. That potential, with D3's dispersion, laid the sheet on the film and set the stack's height. Then r²SCAN+rVV10 relaxed its atoms for up to about eight steps at Γ, and r²SCAN at one other k-point lined up the sheet and the film's middle by the potentials at their atoms. The insulator's edges are medians over 6 cells of the glass alone, which PET-MAD quenched and r²SCAN relaxed. They are from PBE0 with 1/ε∞ of exact exchange, in one snapshot of PET-MAD's zero-point and 300 K vibrations. The sheet is cut from the 2H crystal, as r²SCAN+rVV10 relaxes that. Its edges are the free sheet's in HSE06, each moved as spin–orbit coupling moves r²SCAN's. The code is our DFT code, but for the crystal, the spin–orbit shifts and the glass's ε∞, which are VASP's.", "check_against_measurements": {"summary": "This method failed its check, against 20 barriers for holes by photoemission on MoS₂ and WS₂ of one or more layers. A change of insulator was 1.31 eV off (root mean square), where 0.5 was allowed and predicting no change gives 1.28. The values were 1.0 eV off, and the worst, one each of TiO₂ and ZnO, 2.5 eV. Three changes of channel on silica were 0.95 eV off, against 0.57. Six conduction edges by internal photoemission were from 0.4 eV too low to 1.4 eV too high. These figures are from before hydrogen was tethered to the anions in the melt. The channel's gap, which the barrier for electrons subtracts, is unchecked, as are the density, the permittivity and the bonds.", "properties": {}}, "caveats": ["The barriers rest on the dipoles of the film's faces, which the potential and the assumed amount of hydrogen set, and the standard errors leave that out. The potential feels no long-range field, and nothing keeps a film unpolarised. So a stack's barriers are for the film's middle, between faces whose own can differ by 2 eV. An insulator that is grown on a sheet may meet it quite differently, and its screening of the sheet's gap isn't included.", "A stack has a gap if r²SCAN gives it over 0.3 eV at its one k-point. The others are averaged in, and the mean is unsound if they are the majority.", "By our own rule, a cell is partly crystallised if its cations' strongest Bragg peak is over half a perfect crystal's. Glassy ones have 0.15 to 0.4 of it, and some lie between.", "The hybrid's gaps of these glasses can miss those of real films by about 2 eV either way. Silica's is 9.9 eV against a measured 8.9 (Afanas'ev and Stesmans, 2000).", "The quick quench leaves defects in some films, such as molecules of water, or silicon with under four anions."], "this_stack": {"electron_barrier_ev": 2.672, "hole_barrier_ev": 1.42, "r2scan_gap_at_one_k_point_ev": 1.985}, "mean_of_all_stacks": {"electron_barrier_ev": 2.938, "hole_barrier_ev": 1.156, "percent_with_a_gap": 100.0}, "partly_crystallised": false, "strongest_bragg_peak_of_the_cations": 0.278, "closest_pair_across_without_hydrogen": {"atoms": "Se–O", "angstrom": 3.23}, "hydrogens_on_no_anion": 0, "oxygens_with_two_or_more_hydrogens": 0, "quench_ps": 15.0, "structure_from_learned_potential": {"lattice_angstrom": [[11.46, 0.0, 0.0], [-5.73, 9.924, 0.0], [0.0, 0.0, 23.79]], "sites_fractional": [["Mo", 0.1618, 0.6486, 0.0671], ["Se", 0.8279, 0.3146, 0.9975], ["Se", 0.8273, 0.3169, 0.1373], ["Mo", 0.3272, 0.9822, 0.0679], ["Se", 0.9952, 0.6491, 0.9973], ["Se", 0.9948, 0.6483, 0.1357], ["Mo", 0.1612, 0.1485, 0.068], ["Se", 0.8287, 0.8158, 0.997], ["Se", 0.8277, 0.8146, 0.1367], ["Mo", 0.3263, 0.4809, 0.0682], ["Se", 0.995, 0.1486, 0.9982], ["Se", 0.9935, 0.1488, 0.1372], ["Mo", 0.4941, 0.8156, 0.0677], ["Se", 0.1611, 0.4814, 0.9978], ["Se", 0.1605, 0.4824, 0.1373], ["Mo", 0.4921, 0.3135, 0.0668], ["Se", 0.1623, 0.983, 0.9977], ["Se", 0.1603, 0.9814, 0.1378], ["Mo", 0.6617, 0.6493, 0.0668], ["Se", 0.3261, 0.3147, 0.9979], ["Se", 0.3273, 0.315, 0.1375], ["Mo", 0.8281, 0.982, 0.0672], ["Se", 0.4933, 0.6467, 0.9993], ["Se", 0.4949, 0.6496, 0.1371], ["Mo", 0.6616, 0.1488, 0.0674], ["Se", 0.3279, 0.8161, 0.998], ["Se", 0.3273, 0.8153, 0.1372], ["Mo", 0.8277, 0.4816, 0.0664], ["Se", 0.4938, 0.1476, 0.9979], ["Se", 0.4949, 0.1486, 0.1368], ["Mo", 0.9953, 0.816, 0.0672], ["Se", 0.66, 0.4811, 0.9962], ["Se", 0.6588, 0.4809, 0.1344], ["Mo", 0.9943, 0.3155, 0.0677], ["Se", 0.661, 0.9814, 0.9976], ["Se", 0.6616, 0.9823, 0.1368], ["O", 0.2294, 0.9008, 0.3296], ["O", 0.961, 0.9204, 0.2959], ["Y", 0.5431, 0.7586, 0.547], ["O", 0.9537, 0.3828, 0.3762], ["O", 0.6006, 0.2492, 0.3309], ["Hf", 0.8148, 0.9544, 0.3353], ["O", 0.8598, 0.9601, 0.7888], ["Y", 0.3718, 0.2509, 0.7163], ["Hf", 0.2667, 0.188, 0.4603], ["O", 0.2723, 0.3703, 0.6796], ["O", 0.4693, 0.2728, 0.4913], ["Y", 0.5742, 0.2274, 0.4251], ["Y", 0.1645, 0.0452, 0.332], ["O", 0.0992, 0.0339, 0.4217], ["Y", 0.9693, 0.5453, 0.4533], ["O", 0.9425, 0.1593, 0.3321], ["Y", 0.1616, 0.683, 0.3267], ["O", 0.884, 0.5855, 0.7885], ["O", 0.1777, 0.0677, 0.7429], ["O", 0.1801, 0.457, 0.5894], ["O", 0.9204, 0.8773, 0.58], ["O", 0.9841, 0.2451, 0.7504], ["O", 0.538, 0.5064, 0.7354], ["Y", 0.9106, 0.801, 0.809], ["O", 0.963, 0.1035, 0.5143], ["O", 0.5746, 0.1647, 0.5864], ["Y", 0.9236, 0.2069, 0.4254], ["Y", 0.592, 0.9261, 0.434], ["Hf", 0.3336, 0.7789, 0.7274], ["O", 0.694, 0.7828, 0.285], ["O", 0.6714, 0.5343, 0.3356], ["O", 0.4369, 0.1564, 0.7998], ["O", 0.8773, 0.6848, 0.4795], ["O", 0.2345, 0.5127, 0.3519], ["O", 0.2122, 0.5885, 0.6931], ["Hf", 0.822, 0.062, 0.7285], ["O", 0.8195, 0.4379, 0.5632], ["O", 0.3958, 0.7999, 0.6346], ["O", 0.0712, 0.7374, 0.6349], ["O", 0.48, 0.7302, 0.7495], ["O", 0.9416, 0.2348, 0.5953], ["O", 0.4784, 0.7102, 0.394], ["Hf", 0.5045, 0.7324, 0.3115], ["O", 0.1738, 0.3177, 0.4477], ["O", 0.4537, 0.4571, 0.4082], ["Y", 0.4642, 0.3619, 0.3232], ["O", 0.6267, 0.9441, 0.3347], ["O", 0.4307, 0.8407, 0.5028], ["Y", 0.6803, 0.6885, 0.6873], ["O", 0.6939, 0.9954, 0.5648], ["O", 0.3595, 0.1502, 0.2719], ["O", 0.1555, 0.7925, 0.7412], ["Hf", 0.8714, 0.0208, 0.5958], ["O", 0.7301, 0.3072, 0.8155], ["Y", 0.7023, 0.3652, 0.645], ["O", 0.9959, 0.2659, 0.86], ["O", 0.4622, 0.7448, 0.8786], ["O", 0.2895, 0.3177, 0.795], ["Y", 0.2697, 0.8576, 0.4675], ["O", 0.6736, 0.0268, 0.7868], ["Y", 0.9093, 0.6649, 0.5697], ["Y", 0.3386, 0.504, 0.7545], ["O", 0.5606, 0.6404, 0.6137], ["Y", 0.6205, 0.8236, 0.8196], ["O", 0.7233, 0.165, 0.6928], ["O", 0.7942, 0.5829, 0.6561], ["O", 0.3529, 0.8446, 0.8131], ["O", 0.453, 0.9983, 0.407], ["Y", 0.6595, 0.4611, 0.797], ["Y", 0.0909, 0.1545, 0.8114], ["Y", 0.2533, 0.9698, 0.8032], ["O", 0.8091, 0.9921, 0.4174], ["O", 0.9802, 0.365, 0.4928], ["O", 0.4467, 0.5384, 0.28], ["O", 0.1766, 0.5333, 0.8046], ["O", 0.2915, 0.0894, 0.6378], ["O", 0.6767, 0.769, 0.4842], ["O", 0.0235, 0.4718, 0.273], ["Y", 0.8108, 0.4299, 0.3248], ["O", 0.9819, 0.0821, 0.667], ["O", 0.3539, 0.1944, 0.3851], ["O", 0.7521, 0.4348, 0.4214], ["O", 0.9121, 0.7917, 0.7177], ["Y", 0.7797, 0.2357, 0.5406], ["Hf", 0.1007, 0.3064, 0.5322], ["O", 0.089, 0.9693, 0.8491], ["Y", 0.0671, 0.3592, 0.6697], ["Hf", 0.5946, 0.1489, 0.7664], ["O", 0.2107, 0.2846, 0.2914], ["O", 0.5962, 0.3089, 0.7237], ["O", 0.103, 0.6884, 0.5254], ["Y", 0.6833, 0.5925, 0.4285], ["O", 0.4472, 0.9843, 0.7164], ["O", 0.9315, 0.4485, 0.7003], ["O", 0.8121, 0.787, 0.3823], ["Hf", 0.3367, 0.5266, 0.4281], ["Y", 0.2054, 0.6634, 0.5985], ["O", 0.3768, 0.7891, 0.2872], ["O", 0.1702, 0.6758, 0.4161], ["O", 0.2681, 0.0355, 0.5089], ["Y", 0.904, 0.8949, 0.4695], ["Y", 0.9433, 0.391, 0.7979], ["O", 0.8288, 0.5759, 0.2468], ["Hf", 0.9722, 0.6426, 0.7081], ["Y", 0.0871, 0.9554, 0.6662], ["Hf", 0.404, 0.1761, 0.5702], ["O", 0.9521, 0.6479, 0.344], ["Y", 0.4461, 0.009, 0.3159], ["Hf", 0.8352, 0.7124, 0.306], ["O", 0.7146, 0.1569, 0.4562], ["O", 0.4956, 0.3456, 0.6184], ["O", 0.2549, 0.2601, 0.5458], ["Hf", 0.0738, 0.3638, 0.3161], ["Y", 0.3826, 0.4483, 0.599], ["O", 0.7222, 0.9187, 0.6667], ["O", 0.6976, 0.6771, 0.8227], ["O", 0.3757, 0.5586, 0.5108], ["Y", 0.5677, 0.9989, 0.6394], ["H", 0.2095, 0.2599, 0.2525], ["H", 0.767, 0.5453, 0.2154], ["H", 0.3469, 0.142, 0.2317], ["H", 0.3502, 0.4869, 0.2747], ["H", 0.4411, 0.7197, 0.9173], ["H", 0.2022, 0.543, 0.8436], ["H", 0.9711, 0.2521, 0.8988], ["H", 0.3759, 0.8004, 0.8433]]}, "structure_after_r2scan": {"lattice_angstrom": [[11.46, 0.0, 0.0], [-5.73, 9.924, 0.0], [0.0, 0.0, 23.79]], "sites_fractional": [["Mo", 0.1477, 0.589, 0.072], ["Se", 0.8152, 0.2563, 0.0018], ["Se", 0.8151, 0.2561, 0.1418], ["Mo", 0.3143, 0.9216, 0.0718], ["Se", 0.9815, 0.5889, 0.0017], ["Se", 0.9816, 0.5893, 0.1419], ["Mo", 0.1475, 0.0885, 0.0717], ["Se", 0.8149, 0.7561, 0.0014], ["Se", 0.8144, 0.7558, 0.1416], ["Mo", 0.3143, 0.4217, 0.0717], ["Se", 0.9813, 0.089, 0.0018], ["Se", 0.981, 0.0889, 0.1418], ["Mo", 0.4807, 0.7562, 0.0713], ["Se", 0.1481, 0.4225, 0.0018], ["Se", 0.1485, 0.4224, 0.1418], ["Mo", 0.4805, 0.2548, 0.0714], ["Se", 0.1479, 0.922, 0.0018], ["Se", 0.1474, 0.9214, 0.1417], ["Mo", 0.6483, 0.5897, 0.0714], ["Se", 0.3138, 0.2547, 0.0016], ["Se", 0.3144, 0.2554, 0.1416], ["Mo", 0.8144, 0.9222, 0.0717], ["Se", 0.4805, 0.5881, 0.0021], ["Se", 0.4815, 0.5901, 0.141], ["Mo", 0.6485, 0.0893, 0.0715], ["Se", 0.3136, 0.7554, 0.0015], ["Se", 0.3142, 0.7552, 0.1418], ["Mo", 0.8152, 0.4228, 0.0718], ["Se", 0.4809, 0.0882, 0.0017], ["Se", 0.4817, 0.0885, 0.1414], ["Mo", 0.9807, 0.7551, 0.0717], ["Se", 0.6479, 0.422, 0.0017], ["Se", 0.6468, 0.4217, 0.1407], ["Mo", 0.9815, 0.2558, 0.0718], ["Se", 0.6482, 0.9227, 0.0015], ["Se", 0.6476, 0.9224, 0.1416], ["O", 0.2291, 0.8922, 0.3541], ["O", 0.9622, 0.9157, 0.304], ["Y", 0.5424, 0.7903, 0.5515], ["O", 0.9727, 0.4015, 0.3693], ["O", 0.5953, 0.2506, 0.3332], ["Hf", 0.8165, 0.965, 0.3317], ["O", 0.886, 0.0045, 0.7848], ["Y", 0.3774, 0.2829, 0.7041], ["Hf", 0.2901, 0.2457, 0.4529], ["O", 0.2747, 0.3976, 0.6712], ["O", 0.4914, 0.3377, 0.4889], ["Y", 0.5645, 0.2293, 0.4295], ["Y", 0.1658, 0.0399, 0.3411], ["O", 0.1093, 0.0685, 0.4261], ["Y", 0.9631, 0.5632, 0.4531], ["O", 0.9388, 0.1681, 0.3229], ["Y", 0.1636, 0.6744, 0.3302], ["O", 0.8909, 0.6218, 0.786], ["O", 0.1996, 0.0931, 0.7372], ["O", 0.1858, 0.4914, 0.5792], ["O", 0.9215, 0.9021, 0.5767], ["O", 0.0002, 0.2811, 0.7445], ["O", 0.5371, 0.5256, 0.7288], ["Y", 0.9171, 0.835, 0.805], ["O", 0.9528, 0.1232, 0.5121], ["O", 0.5829, 0.1968, 0.5846], ["Y", 0.9225, 0.2251, 0.4223], ["Y", 0.6028, 0.9351, 0.4348], ["Hf", 0.343, 0.8026, 0.7191], ["O", 0.6951, 0.7822, 0.2871], ["O", 0.6616, 0.5347, 0.3511], ["O", 0.4601, 0.1616, 0.8177], ["O", 0.8448, 0.685, 0.4817], ["O", 0.2533, 0.5304, 0.3405], ["O", 0.2221, 0.6143, 0.6868], ["Hf", 0.8351, 0.0967, 0.7264], ["O", 0.8296, 0.4632, 0.5664], ["O", 0.3999, 0.8341, 0.6311], ["O", 0.0757, 0.7626, 0.6308], ["O", 0.4912, 0.7522, 0.7385], ["O", 0.9447, 0.2596, 0.5936], ["O", 0.4938, 0.7059, 0.3941], ["Hf", 0.5019, 0.7301, 0.3118], ["O", 0.1631, 0.3446, 0.4455], ["O", 0.4034, 0.4342, 0.4054], ["Y", 0.4598, 0.3642, 0.3254], ["O", 0.6234, 0.9431, 0.3332], ["O", 0.4122, 0.8415, 0.5027], ["Y", 0.6783, 0.7194, 0.6895], ["O", 0.691, 0.0214, 0.5657], ["O", 0.3449, 0.1243, 0.2752], ["O", 0.1679, 0.8082, 0.74], ["Hf", 0.8707, 0.044, 0.5945], ["O", 0.7484, 0.347, 0.8115], ["Y", 0.7103, 0.3905, 0.647], ["O", 0.0164, 0.2976, 0.8558], ["O", 0.4715, 0.737, 0.8827], ["O", 0.3042, 0.3426, 0.7866], ["Y", 0.2748, 0.8815, 0.4566], ["O", 0.689, 0.0592, 0.7865], ["Y", 0.9015, 0.6844, 0.5699], ["Y", 0.3434, 0.5268, 0.7479], ["O", 0.5616, 0.6668, 0.6144], ["Y", 0.6017, 0.846, 0.8159], ["O", 0.7342, 0.1994, 0.6919], ["O", 0.7957, 0.6076, 0.6582], ["O", 0.3834, 0.8583, 0.8103], ["O", 0.4671, 0.007, 0.4078], ["Y", 0.6657, 0.4934, 0.7902], ["Y", 0.1064, 0.1799, 0.8057], ["Y", 0.2725, 0.9937, 0.7976], ["O", 0.8183, 0.0105, 0.4119], ["O", 0.975, 0.3838, 0.49], ["O", 0.4596, 0.5419, 0.2752], ["O", 0.1918, 0.5611, 0.8041], ["O", 0.2955, 0.1138, 0.6274], ["O", 0.679, 0.8101, 0.4871], ["O", 0.0481, 0.4866, 0.2647], ["Y", 0.8001, 0.4252, 0.3335], ["O", 0.9879, 0.1058, 0.6635], ["O", 0.362, 0.1944, 0.3843], ["O", 0.7587, 0.4178, 0.4254], ["O", 0.9265, 0.8258, 0.7141], ["Y", 0.7823, 0.2586, 0.5384], ["Hf", 0.0956, 0.3243, 0.5297], ["O", 0.1059, 0.9961, 0.8428], ["Y", 0.0748, 0.3968, 0.6638], ["Hf", 0.6064, 0.1798, 0.7705], ["O", 0.2202, 0.2847, 0.2938], ["O", 0.5878, 0.3243, 0.7246], ["O", 0.0967, 0.7262, 0.5169], ["Y", 0.6429, 0.604, 0.4391], ["O", 0.4507, 0.0135, 0.7185], ["O", 0.9395, 0.4792, 0.7], ["O", 0.8, 0.7918, 0.3888], ["Hf", 0.3144, 0.5515, 0.4275], ["Y", 0.2122, 0.702, 0.5872], ["O", 0.3742, 0.7936, 0.2905], ["O", 0.1977, 0.6533, 0.4214], ["O", 0.3247, 0.0843, 0.4952], ["Y", 0.9026, 0.9135, 0.4704], ["Y", 0.96, 0.4237, 0.7943], ["O", 0.8078, 0.5653, 0.2578], ["Hf", 0.9795, 0.6735, 0.7064], ["Y", 0.0932, 0.9837, 0.6607], ["Hf", 0.416, 0.2089, 0.5639], ["O", 0.9537, 0.6471, 0.3547], ["Y", 0.4477, 0.0106, 0.3196], ["Hf", 0.8282, 0.71, 0.3193], ["O", 0.7139, 0.1608, 0.4561], ["O", 0.5002, 0.3736, 0.6163], ["O", 0.2545, 0.2819, 0.5397], ["Hf", 0.084, 0.3719, 0.3097], ["Y", 0.3906, 0.4765, 0.5909], ["O", 0.7267, 0.95, 0.6662], ["O", 0.698, 0.7136, 0.8082], ["O", 0.4079, 0.5822, 0.5036], ["Y", 0.5744, 0.0354, 0.6408], ["H", 0.2079, 0.2427, 0.2574], ["H", 0.7346, 0.5356, 0.2311], ["H", 0.3267, 0.1155, 0.2355], ["H", 0.362, 0.489, 0.2723], ["H", 0.4617, 0.6838, 0.9157], ["H", 0.2117, 0.5479, 0.8425], ["H", 0.9608, 0.2596, 0.8886], ["H", 0.3398, 0.7816, 0.8355]]}, "definitions": "The barrier for holes is the channel's valence edge less the insulator's, and that for electrons is the insulator's conduction edge less the channel's. By our own rule, the glass's valence edge passes over one filled level for every 20 anions, which in oxides usually puts it 0.2 to 0.7 eV under the highest, and with nitrogen can put it further. Its conduction edge passes over up to as many empty levels that are spread over fewer than ten atoms.", "run_times": ["r²SCAN and HSE06 on the channel in our DFT code, 2 runs (3 to 12 atoms): 10 to 58 s each on 16 vCPUs (AMD EPYC).", "melt, quench and vibrations of the glass with PET-MAD, 6 runs (98 atoms): 1,055 to 2,148 s each on 4 vCPUs (AMD EPYC, Intel Xeon).", "r²SCAN relaxation of the glass in our DFT code, 6 runs (98 atoms): 150 to 453 s each on 16 vCPUs (AMD EPYC, Intel Xeon).", "levels of the glass in our DFT code, once with HSE06 and twice with dielectric-dependent PBE0, 6 runs (98 atoms): 297 to 705 s each on 16 vCPUs (AMD EPYC, Intel Xeon).", "melt and quench of the film with PET-MAD, 16 runs (126 atoms): 687 to 2,467 s each on 4 vCPUs (AMD EPYC, Intel Xeon).", "relaxation of the sheet on the film with PET-MAD and D3, 16 runs (162 atoms): 299 to 613 s each on 4 vCPUs (AMD EPYC, Intel Xeon).", "r²SCAN+rVV10 relaxation of the stack in our DFT code, 16 runs (162 atoms): 86 to 252 s each on 16 vCPUs (AMD EPYC, Intel Xeon)."]}